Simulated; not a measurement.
{"defect": "a vacancy of O", "passivant": "F", "place": "2.7 Å into the amorphous HfO₂ from interface 1, amorphous HfO₂ under amorphous SiO₂", "stack": "amorphous HfO₂ on amorphous SiO₂", "series": ["the passivants of one O vacancy (at O80, a vacancy of O) in a stack of amorphous HfO₂ on amorphous SiO₂, by the passivant", "F at the O vacancy of amorphous HfO₂ in a stack of amorphous HfO₂ on amorphous SiO₂, by its depth at interface 1, amorphous HfO₂ under amorphous SiO₂"], "model": "The clean cell has 225 atoms and is 11.0 × 11.0 Å in the plane. It repeats 12 Å of amorphous HfO₂ and 12 Å of amorphous SiO₂, with no vacuum. The periodic stack has 12 Å of amorphous HfO₂ and 12 Å of amorphous SiO₂, with two abrupt interfaces and no hydrogen. Both glasses were melted and quenched together, with walls to keep their cations from mixing, on the learned potential NEP89, and then annealed on the learned potential PET-MAD, while a restraint kept the layers from polarising along the normal. This one was chosen from 12 that r²SCAN relaxed, by their energies, gaps, built-in fields and odd coordinations. r²SCAN aged it by keeping whichever of 441 local disturbances lowered it, and relaxed its atoms and its period at a fixed area. It is one model of many possible local structures.", "method": "Plane-wave PAW DFT in our DFT code, with waves that fade out about a cutoff of 510 eV and end at 561, the one k-point (¼, ¼, ¼) and 0.01 eV of Gaussian smearing. The meta-GGA r²SCAN and the screened hybrid HSE06 each relaxed all the atoms, at a fixed lattice. The learned potential PET-MAD, which knows no charge, relaxed 64 starts of the bare defect and 46 with the passivant, and proposed their forms. Rough neutral single points, and then the relaxed states' orbitals, suggested which charges could be stable with the Fermi level between about -0.2 and 5.8 eV on HSE06's scale below. No charge past ±4 was tried, nor past ±2 in a cell that differs from the clean one only by an O atom or an added H. r²SCAN relaxed the likeliest forms, and any that were built by rule, with the charge +2, +1, 0 or −1 when bare and +1, 0 or −1 with the passivant. In each charge that the bare defect or the passivated one held, it also relaxed any new form among the lowest two that another learned potential found from those forms and 32 or more distortions. For the bare and the passivated defect that search had two rounds, whose starts and forms are counted together, repeats included. The second had more and other distortions, and handed up to twice as many forms to r²SCAN. HSE06 relaxed the lowest of them, and further starts. Each charge's lowest state was then solved again with a free spin and a search for lower electronic states. A charge counts only if it stays at the defect, and its periodic images are removed by this study's own solution of Komsa and Pasquarello's model for layered dielectrics. The single points are only of the charges that HSE06 holds. So small a cell can't show a shallow level. A layer's band edges are calculated apart, in the same functional on a k-mesh, and lined up by the potential at its inner atoms. They are the bulk material's, and lack a thin layer's confinement, though a monolayer's are those of the lone sheet. A crystal's have r²SCAN's shift from spin–orbit coupling, which nothing else has, and a glass's lie in the tails of its bands. No energy has vibrations or temperature.", "known_errors": "Against 10 measured activation energies of H₂'s reaction with dangling bonds and of the H's loss, with zero-point terms, HSE06 was 0.35 eV off on average (16% of their size). That missed our marks, but beat predicting no change between like cases. The others' mean misses were: HISS 0.36 eV (17%), r²SCAN 0.39 eV (18%). At the Si and Ge of a channel, its barriers counted from H₂ in the gas were on average 0.33 eV too low (21%), and its energies to free an H atom 0.48 eV too high (18%). Some of the measured barriers count from H₂ dissolved in the oxide, which could move that first error by 0.1 eV (6%) either way. Those are all in Si, SiGe, SiC or SiO₂, and no other material's, passivant's or step's energy was checked. r²SCAN's anharmonic X–H stretches were on average 2.6% from 12 measured ones, some of them on free surfaces. That failed our check, as it did no better between like cases than predicting no change. Against 10 measured levels of dangling bonds at Si and SiC under SiO₂, HSE06 was 0.58 eV off on average (28% of the gap). That failed our check, as it did no better between like cases than predicting no change. On Si its +1/0 levels were on average 0.31 eV too low (28%), and its 0/−1 levels 0.13 eV too high (12%). On SiC those of a C adatom over a second-layer C, which may not be the measured centre, were 2.01 eV too high (62%). Against 46 measured levels of main-group defects in bulk crystals, placed in the middle of such stacks' channels, HSE06 gave a value for 43, and was 0.13 eV off on average (7% of the gap). That missed our marks, but beat predicting no change between like cases. Against 24 measured levels of transition metals placed likewise, HSE06 was 0.18 eV off on average (13% of the gap). That passed our check. Against 9 measured levels in insulators, which are less surely assigned, HSE06 gave a value for 7, and was 0.54 eV off on average (8% of the insulator's calculated gap), mostly too low. That missed our marks, but beat predicting no change between like cases. Against 36 measured valence offsets at insulators, HSE06 was 0.73 eV off on average (36% of their size), mostly too low. That missed our marks, but beat predicting no change between like cases. HSE06's isotropic hyperfine couplings were a median of 22% from 9 measured ones. That missed our marks, but beat predicting no change between like cases. This stack's HSE06 barrier for holes from amorphous HfO₂ into amorphous SiO₂, as a mean over its interfaces, is 0.37 eV (36%) under the median of 2 laboratories' measurements. A 4×4 k-mesh moved r²SCAN's formation energies of seven defects by up to 0.03 eV (about 1%) in a stack on Si that is 12 Å wide, and a Si vacancy's by 0.18 eV (about 5%) in one of 11 Å. The search for forms had one round unless the method says two, and it can miss a lower one, above all in a glass. After one round, a harder search put some charge over 0.1 eV lower in r²SCAN in 18 of 70 random defects, by 0.55 eV on average (19% of those formation energies) and up to 1.3. After two, a third round did so in 8 of 50 others, by 0.47 eV on average (23% of those formation energies) and up to 1.0. A state with fewer than two unpaired electrons had our DFT code's light search for lower electronic states, and its standard one lowered none of 180 such states. In 139 defects, VASP's r²SCAN levels on the same structures differed by 0.02 eV on average (0.8% of the first layer's HSE06 gap). In 73 cases drawn at random, a wider search from another seed found a passivated form over 0.1 eV lower in r²SCAN for 21, by up to 3.44 eV (74% of its binding energy). In 69 cases, VASP's r²SCAN binding energy on the same structures differed by 0.03 eV on average (0.5%).", "notes": ["The lone interstitial: In HSE06's charge −1 it brings the new bonds Hf6–O79, Hf8–F226, Hf9–O100, Hf9–F226, Hf14–O50, Hf17–O163, Hf20–O80 and Hf39–O105. Charge +1 is lower in part of the gap, with holes in a new bond between two of the stack's anions beside the F. At the valence edge only the ion is used, since such a glass can trap holes in that way by itself.", "Bare: In HSE06's charge +2 the stack has rebonded well beyond the defect, and an atom over 5 Å away has moved by over 1 Å. Its energy and levels include that rearrangement.", "Bare: No vacancy was annealed. An ionic glass can close up around an ionised one, so charge +2 may reach lower forms, which would raise its levels. In two bulk cells of amorphous IGZO, anneals gained 0.5 to 0.9 eV, though much of that may have been the glass's own ageing.", "Bare: A level within about 1 eV of an edge of amorphous HfO₂ may be that of a carrier which the glass traps by itself, beside the defect.", "With the passivant: In HSE06 these atoms have left their sites in the clean stack, by up to 1.8 Å: in charge −1, O191. The energies and levels of such a charge include that rearrangement.", "With the passivant: A level within about 1 eV of an edge of amorphous HfO₂ may be that of a carrier which the glass traps by itself, beside the defect.", "Bare: In HSE06's charge +2 and +1 the atoms that have moved or rebonded reach nearly or right across the cell, so that form may need its own periodic images. "], "conventions": "Edges, levels and orbitals count from each functional's own valence edge of amorphous HfO₂, where that layer comes nearest to the bare defect, though a lone interstitial inside that layer counts from the edge at its own place. A built-in field makes that edge vary with depth, which moves any energy that changes the charge. A binding energy is what it takes to remove the passivant, and a reaction energy is negative where passivation gives energy off. An energy at an edge or at mid-gap has the Fermi level there in amorphous HfO₂, and each defect in its lowest held charge. Atoms keep their numbers in the clean stack, added ones follow those, and z runs across the layers. Each near atom is at its periodic image nearest the defect, so a bond may cross the cell's edge. An IAO charge is an atom's charge in our DFT code's intrinsic atomic orbitals.", "band_edges_eV": {"HSE06": {"amorphous HfO₂": {"valence": 0.0, "conduction": 5.55}, "amorphous SiO₂": {"valence": -0.79, "conduction": 6.68}}, "HISS": {"amorphous HfO₂": {"valence": 0.0, "conduction": 6.36}, "amorphous SiO₂": {"valence": -0.89, "conduction": 7.65}}, "TASK": {"amorphous HfO₂": {"valence": 0.0, "conduction": 5.32}, "amorphous SiO₂": {"valence": -0.8, "conduction": 7.69}}, "r²SCAN": {"amorphous HfO₂": {"valence": 0.0, "conduction": 4.44}, "amorphous SiO₂": {"valence": -0.71, "conduction": 5.66}}}, "binding_energy_eV": {"against a free F atom": {"with both in charge +1": {"HSE06": 6.58, "HISS": 6.81, "r²SCAN": 6.9}, "with both in charge 0": {"HSE06": 6.11, "HISS": 6.35, "r²SCAN": 6.48}, "at the valence edge": {"HSE06": 2.51, "HISS": 2.15, "r²SCAN": 3.62}, "at mid-gap": {"HSE06": 5.29, "HISS": 5.33, "r²SCAN": 5.84}, "at the conduction edge": {"HSE06": 6.94, "HISS": 7.28, "r²SCAN": 7.0}}, "against interstitial F, as found at one place 4.7 Å into the amorphous HfO₂": {"at the conduction edge, with that as the fluoride ion": {"HSE06": 0.53, "r²SCAN": 0.63}}}, "reaction_energy_at_mid-gap_eV": {"exchanging atoms with F₂ molecules": {"HSE06": -4.51, "HISS": -4.68, "r²SCAN": -4.98}, "from HF, giving off 1/2 H₂": {"r²SCAN": -2.17}}, "effect on the gap of amorphous HfO₂": {"bare, it has a deep level in the gap; with the passivant, it has a deep level in the gap": ["HSE06", "HISS", "TASK", "r²SCAN"]}, "lowest_held_charges_as_the_Fermi_level_rises_through_that_gap": {"bare": {"HSE06": ["+2", "+1", "0"], "HISS": ["+2", "+1", "0"], "TASK": ["+2", "+1", "0"], "r²SCAN": ["+2", "+1", "0"]}, "passivated": {"HSE06": ["+1", "−1"], "HISS": ["+1", "−1"], "TASK": ["+1", "0", "−1"], "r²SCAN": ["+1", "−1"]}}, "charge_transition_levels_eV": {"bare": {"+2/+1": {"HSE06": 4.07, "HISS": 4.66, "TASK": 3.67, "r²SCAN": 3.29}, "+1/0": {"HSE06": 4.37, "HISS": 5.06, "TASK": 3.73, "r²SCAN": 3.61}}, "passivated": {"+1/0, which are never the lowest together in HSE06": {"HSE06": 4.85, "HISS": 5.52, "TASK": 4.38, "r²SCAN": 4.03}, "+1/−1": {"HSE06": 4.79, "HISS": 5.48, "TASK": 4.64, "r²SCAN": 3.98}, "0/−1, which are never the lowest together in HSE06": {"HSE06": 4.72, "HISS": 5.43, "TASK": 4.9, "r²SCAN": 3.93}}}, "agreement_of_the_functionals": {"spread_of_the_binding_energy_at_mid-gap": "0.55 eV, or 10% of HSE06's binding energy", "all_give_the_reaction_with_the_elements_one_sign": true}, "bare_at_mid-gap_in_HSE06": [{"charge": "+2", "net_spin_moment_mu_B": 0, "atoms": [{"atom": "Hf3", "bonds_angstrom": {"O78": 1.948, "O79": 2.04, "O120": 2.052, "O109": 2.082, "O114": 2.196, "O97": 2.702}, "iao_charge": 1.53, "iao_charge_in_the_clean_stack": 1.56}, {"atom": "Hf24", "bonds_angstrom": {"O72": 1.903, "O195": 2.002, "O222": 2.009, "O162": 2.097, "O191": 2.144}, "iao_charge": 1.62, "iao_charge_in_the_clean_stack": 1.61}, {"atom": "Hf6", "bonds_angstrom": {"O107": 2.008, "O171": 2.011, "O119": 2.055, "O98": 2.121, "O79": 2.158, "O191": 2.319}, "iao_charge": 1.58}, {"atom": "Hf1", "bonds_angstrom": {"O210": 1.917, "O224": 2.027, "O215": 2.038, "O47": 2.053, "O161": 2.28, "O77": 2.319}, "iao_charge": 1.57, "iao_charge_in_the_clean_stack": 1.58}, {"atom": "O43", "bonds_angstrom": {"Hf19": 2.079, "Hf14": 2.103, "Hf35": 2.147}, "bond_angles_degrees": [92.4, 96.5, 151.7], "iao_charge": -0.79, "iao_charge_in_the_clean_stack": -0.81}, {"atom": "O79", "bonds_angstrom": {"Hf3": 2.04, "Hf35": 2.135, "Hf6": 2.158}, "bond_angles_degrees": [95.1, 115.8, 124.6], "iao_charge": -0.77, "iao_charge_in_the_clean_stack": -0.74}, {"atom": "O77", "bonds_angstrom": {"Hf23": 1.974, "Hf33": 2.078, "Hf1": 2.319}, "bond_angles_degrees": [87.4, 95.1, 168.2], "iao_charge": -0.75, "iao_charge_in_the_clean_stack": -0.76}, {"atom": "Hf10", "bonds_angstrom": {"O215": 1.926, "O179": 1.93, "O177": 1.974, "O91": 2.003, "O220": 2.45}, "iao_charge": 1.57}], "distances_across_the_defect_angstrom": {"Hf3–Hf6": 3.72, "Hf24–Hf6": 3.85, "Hf3–Hf24": 4.4}, "new_bonds_angstrom": {"Hf1–O77": 2.32, "Hf1–O161": 2.28, "Hf3–O97": 2.7, "Hf6–O79": 2.16, "Hf22–O216": 2.67, "Hf23–O58": 2.49}, "broken_bonds_angstrom": {"Hf1–O43": 3.25, "Hf1–O79": 3.95, "Hf6–O77": 3.47, "Hf10–O195": 3.07, "Hf31–O89": 2.85}, "largest_move_of_a_host_atom_angstrom": {"within 5 Å": 0.94, "beyond": 1.08}, "localised_orbitals": [{"eV": 5.14, "spin": "both", "filling": 0.0, "share_on_the_near_atoms": 0.52, "largest_shares": {"Hf3": 0.19, "Hf2": 0.05, "Hf6": 0.04, "Hf24": 0.04}}], "included_correction_for_periodic_images_eV": 0.08}], "passivated_in_HSE06": [{"charge": "+1", "net_spin_moment_mu_B": 0, "atoms": [{"atom": "F226", "bonds_angstrom": {"Hf3": 2.173, "Hf24": 2.239, "Hf6": 2.35}, "bond_angles_degrees": [103.2, 120.9, 135.6], "iao_charge": -0.5}], "new_bonds_angstrom": {"Hf3–F226": 2.17, "Hf6–F226": 2.35, "Hf24–F226": 2.24}, "largest_move_of_a_host_atom_angstrom": {"within 5 Å": 0.17, "beyond": 0.09}, "included_correction_for_periodic_images_eV": 0.03, "near_atoms_angstrom": {"F226": [0.0, 0.02, -0.02], "Hf3": [-1.54, 1.01, -1.18], "Hf24": [1.02, 0.38, 1.94], "Hf6": [0.82, -2.09, -0.67], "O191": [0.67, 1.63], "O107": [1.55, -0.72, -1.96], "O79": [-2.32, -0.82, -0.87], "O222": [0.7, 2.3, 1.46], "O195": [2.64, 0.85, 0.52], "O109": [0.14, 2.34, -1.63], "O162": [-0.89, 0.55, 2.76], "O114": [-1.89, 2.22, 0.66], "O120": [-0.86, 0.32, -2.98], "Hf20": [1.83, 2.68, -0.32], "O77": [2.87, -1.91, -0.03], "O171": [-0.49, -2.63, -2.23], "Hf38": [1.17, 0.89, -3.24]}}, {"charge": "0", "net_spin_moment_mu_B": 1, "atoms": [{"atom": "F226", "bonds_angstrom": {"Hf3": 2.165, "Hf24": 2.209, "Hf6": 2.459}, "bond_angles_degrees": [102.3, 121.3, 136.3], "iao_charge": -0.51}, {"atom": "Hf6", "bonds_angstrom": {"O119": 2.056, "O107": 2.096, "O98": 2.142, "O171": 2.172, "O77": 2.2, "O191": 2.37, "F226": 2.459}, "iao_charge": 1.4}, {"atom": "Hf34", "bonds_angstrom": {"O119": 2.037, "O50": 2.054, "O98": 2.072, "O193": 2.094, "O180": 2.208, "O69": 2.301, "O86": 2.787}, "iao_charge": 1.37, "iao_charge_in_the_clean_stack": 1.5}], "new_bonds_angstrom": {"Hf3–F226": 2.16, "Hf6–F226": 2.46, "Hf24–F226": 2.21}, "largest_move_of_a_host_atom_angstrom": {"within 5 Å": 0.24, "beyond": 0.13}, "hirshfeld_spins": {"Hf6": 0.38, "Hf34": 0.28}, "hyperfine_couplings_MHz": [{"atom": "O180", "isotope": "O-17", "isotropic": -7.9, "principal_values": [-19.9, -2.1, -1.8]}, {"atom": "Hf34", "isotope": "Hf-177", "isotropic": -1.4, "principal_values": [-15.8, -5.7, 17.3]}, {"atom": "Hf6", "isotope": "Hf-177", "isotropic": -3.1, "principal_values": [-16.7, -9.4, 16.8]}, {"atom": "F226", "isotope": "F-19", "isotropic": 10.4, "principal_values": [6.5, 8.2, 16.6]}], "localised_orbitals": [{"eV": 4.06, "spin": "up", "filling": 1.0, "share_on_the_near_atoms": 0.45, "largest_shares": {"Hf6": 0.32, "Hf34": 0.23, "O180": 0.06, "O119": 0.06}}], "included_correction_for_periodic_images_eV": 0.0}, {"charge": "−1", "net_spin_moment_mu_B": 0, "atoms": [{"atom": "F226", "bonds_angstrom": {"Hf24": 2.127, "Hf3": 2.155, "Hf6": 2.351}, "bond_angles_degrees": [101.7, 102.0, 149.4], "iao_charge": -0.47}, {"atom": "Hf1", "bonds_angstrom": {"O210": 1.962, "O224": 2.01, "O47": 2.036, "O215": 2.043, "O77": 2.101, "O161": 2.593}, "iao_charge": 1.57, "iao_charge_in_the_clean_stack": 1.58}, {"atom": "O43", "bonds_angstrom": {"Hf19": 2.075, "Hf14": 2.084, "Hf35": 2.329}, "bond_angles_degrees": [89.8, 95.5, 159.1], "iao_charge": -0.8, "iao_charge_in_the_clean_stack": -0.81}, {"atom": "O79", "bonds_angstrom": {"Hf35": 2.015, "Hf3": 2.048, "Hf6": 2.195}, "bond_angles_degrees": [100.0, 111.4, 125.0], "iao_charge": -0.74, "iao_charge_in_the_clean_stack": -0.74}, {"atom": "Hf6", "bonds_angstrom": {"O107": 2.04, "O171": 2.104, "O119": 2.107, "O98": 2.131, "O191": 2.164, "O79": 2.195, "F226": 2.351}, "iao_charge": 1.57}, {"atom": "O77", "bonds_angstrom": {"Hf23": 2.006, "Hf33": 2.021, "Hf1": 2.101}, "bond_angles_degrees": [98.3, 105.5, 126.8], "iao_charge": -0.7, "iao_charge_in_the_clean_stack": -0.76}, {"atom": "Si153", "bonds_angstrom": {"O164": 1.658, "O180": 1.715, "O58": 1.746, "Hf24": 2.984}, "bond_angles_degrees": [88.1, 89.0, 100.3, 106.4, 114.1, 138.8], "iao_charge": 0.98, "iao_charge_in_the_clean_stack": 1.75}, {"atom": "O191", "bonds_angstrom": {"Hf24": 2.161, "Hf6": 2.164, "Hf23": 2.342, "Hf33": 2.511}, "bond_angles_degrees": [93.9, 95.7, 106.9, 109.3, 118.9, 126.4], "iao_charge": -0.83, "iao_charge_in_the_clean_stack": -0.87}], "new_bonds_angstrom": {"Hf1–O77": 2.1, "Hf1–O161": 2.59, "Hf3–F226": 2.16, "Hf6–O79": 2.2, "Hf6–F226": 2.35, "Hf23–O58": 2.57, "Hf23–O191": 2.34, "Hf24–Si153": 2.98, "Hf24–F226": 2.13, "Hf33–O191": 2.51}, "broken_bonds_angstrom": {"Hf1–O43": 2.86, "Hf1–O79": 3.57, "Hf6–O77": 3.86, "Si153–O191": 2.7}, "largest_move_of_a_host_atom_angstrom": {"within 5 Å": 1.76, "beyond": 0.75}, "included_correction_for_periodic_images_eV": 0.01}], "higher_forms_with_the_passivant": {"charge +1": {"HSE06": [{"eV_higher": 0.07, "net_spin_moment_mu_B": 0, "new_bonds_angstrom": {"Hf1–O77": 2.37, "Hf1–O161": 2.36, "Hf3–F226": 2.15, "Hf6–O79": 2.14, "Hf6–F226": 2.51, "Hf22–O216": 2.68, "Hf23–O58": 2.52, "Hf24–F226": 2.12}, "broken_bonds_angstrom": {"Hf1–O43": 3.16, "Hf1–O79": 3.68, "Hf6–O77": 3.55}}], "r²SCAN": [{"eV_higher": 0.08, "net_spin_moment_mu_B": 0, "new_bonds_angstrom": {"Hf1–O77": 2.39, "Hf1–O161": 2.37, "Hf3–F226": 2.15, "Hf6–O79": 2.14, "Hf6–F226": 2.49, "Hf22–O216": 2.62, "Hf23–O58": 2.51, "Hf24–F226": 2.12}, "broken_bonds_angstrom": {"Hf1–O43": 3.14, "Hf1–O79": 3.67, "Hf6–O77": 3.53}}]}, "charge 0": {"HSE06": [{"eV_higher": 0.11, "net_spin_moment_mu_B": 1, "new_bonds_angstrom": {"Hf3–O97": 2.48, "Hf3–F226": 2.4, "Hf6–F226": 2.27, "Hf24–F226": 2.25}}], "r²SCAN": [{"eV_higher": 0.08, "net_spin_moment_mu_B": 1, "new_bonds_angstrom": {"Hf3–O97": 2.49, "Hf3–F226": 2.38, "Hf6–F226": 2.27, "Hf24–F226": 2.25}}]}, "charge −1": {"r²SCAN": [{"eV_higher": 0.3, "net_spin_moment_mu_B": 0, "new_bonds_angstrom": {"Hf3–F226": 2.19, "Hf6–F226": 2.47, "Hf24–F226": 2.2}}]}}, "run_times": ["r²SCAN relaxation in our DFT code, 54 runs (224 to 226 atoms): 95 to 2,212 s each on 16 vCPUs (AMD EPYC, AMD EPYC 9755, Intel Xeon, Intel Xeon 6975P-C, Intel Xeon Platinum 8488C).", "search of the defect's forms with the learned potential PET-MAD, 6 runs (224 to 226 atoms): 235 to 421 s each on 16 vCPUs (AMD EPYC).", "r²SCAN single point with a search for lower states in our DFT code, 10 runs (224 to 226 atoms): 203 to 833 s each on 16 vCPUs (AMD EPYC, Intel Xeon).", "r²SCAN rough single points on the proposed forms in our DFT code, 9 runs (224 to 226 atoms): 49 to 424 s each on 16 vCPUs (AMD EPYC, Intel Xeon, Intel Xeon 6975P-C).", "relaxations with a learned potential, and not DFT, 18 runs (224 to 226 atoms): 7 to 19 s each on one shared H100.", "HSE06 relaxation in our DFT code, 6 runs (225 to 226 atoms): 571 to 1,436 s each on 16 vCPUs (AMD EPYC, Intel Xeon).", "HSE06 single point with a search for lower states in our DFT code, 4 runs (224 to 225 atoms): 45 to 57 s each on one H200.", "HSE06 relaxation in our DFT code, 5 runs (224 atoms): 17 to 53 s each on one H200.", "HISS single point with a search for lower states in our DFT code, 4 runs (224 to 225 atoms): 59 to 75 s each on one H200.", "TASK single point with a search for lower states in our DFT code, 7 runs (224 to 225 atoms): 191 to 1,400 s each on 16 vCPUs (AMD EPYC, Intel Xeon, Intel Xeon Platinum 8488C).", "HSE06 relaxation in our DFT code, 6 runs (225 to 226 atoms): 533 to 3,483 s each on 32 vCPUs (AMD EPYC, AMD EPYC 9755, Intel Xeon).", "HSE06 single point with a search for lower states in our DFT code, 3 runs (225 atoms): 952 to 1,647 s each on 32 vCPUs (AMD EPYC, Intel Xeon).", "HISS single point with a search for lower states in our DFT code, 3 runs (225 atoms): 1,375 to 1,924 s each on 32 vCPUs (AMD EPYC, Intel Xeon).", "HSE06 single point with a search for lower states in our DFT code, 3 runs (226 atoms): 48 to 54 s each on one H100."]}